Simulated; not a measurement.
{"material": "amorphous Al₀.₈Si₀.₂O₀.₃₆N₀.₈₃ on InAlAs₂", "family": "amorphous insulators on silicon, germanium and other cubic channels", "design": {"channel": "InAlAs2", "host": "Al", "guest": "Si", "share": 0.2, "nitrogen": 0.7}, "what": "one periodic stack of amorphous Al₀.₈Si₀.₂O₀.₃₆N₀.₈₃ and InAlAs₂(001), with two interfaces", "formula": "Al93In24As40N77O34Si17", "method": "A stack is periodic, with two abrupt interfaces on InAlAs₂(001), and has no native oxide, interlayer, hydrogen or fixed charge. Both of the channel's faces end in Al and In. The insulator has just enough extra anions to take the electrons of the faces' cut bonds. The channel is an unstrained, ordered cell of eight atoms, and not a random alloy. The insulator was melted and quenched between the faces by the learned potential PET-MAD, with every mass set to 25 u, under restraints that keep the channel whole, its back bonds free of anions, the anions apart and the film unpolarised. Then r²SCAN relaxed it for up to about eight steps at one k-point, with the channel's inner planes held, and lined up the two sides by the potentials at their atoms. The insulator's edges are medians over 6 cells of the glass alone, which PET-MAD quenched and r²SCAN relaxed. They are from PBE0 with 1/ε∞ of exact exchange, in one snapshot of PET-MAD's zero-point and 300 K vibrations. The channel's edges are HSE06's at r²SCAN's lattice, with the valence edge raised as spin–orbit coupling raises r²SCAN's. The code is our DFT code, but for the channel's lattice and spin–orbit shift and the glass's ε∞, which are VASP's.", "check_against_measurements": {"summary": "This method failed its check, against internal photoemission from one group on 12 channels and photoemission from seven groups on silicon. Between channels, a change in the insulator's conduction edge over the channel's valence edge was 0.68 eV off (root mean square), where 0.5 was allowed and predicting no change gives 0.70. A change of insulator was 0.69 eV off for electrons, against 0.64, and 0.87 for holes, against 0.92. Without silica, both were about twice as far off as predicting no change. Against internal photoemission, the conduction edges of insulators other than silica lay 0.5 eV too low on silicon, on average, and 0.5 eV too high on germanium. Barriers for holes were 0.7 eV too high on average, and Al₂O₃'s and HfO₂'s on silicon 0.9 to 2.3 eV too high. Nine of the alloy channels weren't compared, SiGe among them. The channel's gap, which the barrier for electrons subtracts, is unchecked, as are the density, the permittivity and the bonds.", "properties": {}}, "caveats": ["The potential feels no long-range field, and it sets where the ions near the interface end up, and so the interface's dipole. Melting eight pairs again in r²SCAN moved their mean barriers by up to 0.7 eV, and the standard errors leave that out.", "A stack has a gap if r²SCAN gives it over 0.3 eV at its one k-point. The others are averaged in, and the mean is unsound if they are the majority.", "By our own rule, a cell is partly crystallised if its cations' strongest Bragg peak is over half a perfect crystal's. Glassy ones have 0.15 to 0.4 of it, and some lie between.", "The hybrid's gaps of these glasses can miss those of real films by about 2 eV either way. Silica's is 9.9 eV against a measured 8.9 (Afanas'ev and Stesmans, 2000)."], "this_stack": {"electron_barrier_ev": 1.546, "hole_barrier_ev": 1.654, "r2scan_gap_at_one_k_point_ev": 1.482}, "mean_of_all_stacks": {"electron_barrier_ev": 1.475, "hole_barrier_ev": 1.726, "percent_with_a_gap": 90.0}, "partly_crystallised": false, "strongest_bragg_peak_of_the_cations": 0.131, "mean_atom_of_the_channel_faces": {"bonds_to_insulator_anions": 1.812, "bonds_to_insulator_cations": 0.688, "bonds_along_the_face": 0.0, "share_with_under_four_bonds": 0.25}, "largest_force_left_ev_angstrom": 0.083, "quench_ps": 13.8, "structure_from_learned_potential": {"lattice_angstrom": [[11.771, 0.0, 0.0], [0.0, 11.771, 0.0], [0.0, 0.0, 34.247]], "sites_fractional": [["Al", 0.0162, 0.017, 0.4314], ["In", 0.2406, 0.2422, 0.4267], ["Al", 0.9852, 0.4915, 0.4304], ["In", 0.2627, 0.7348, 0.4308], ["Al", 0.5753, 0.0641, 0.43], ["In", 0.778, 0.2756, 0.4257], ["Al", 0.5524, 0.4931, 0.4508], ["In", 0.7282, 0.7267, 0.429], ["As", 0.1188, 0.3843, 0.3865], ["As", 0.4052, 0.1322, 0.3906], ["As", 0.1196, 0.8688, 0.391], ["As", 0.4117, 0.6291, 0.3892], ["As", 0.6161, 0.3845, 0.3879], ["As", 0.9029, 0.1344, 0.3852], ["As", 0.6206, 0.8879, 0.3923], ["As", 0.8903, 0.6326, 0.3873], ["Al", 0.0083, 0.2577, 0.3422], ["In", 0.2556, 0.9984, 0.3473], ["Al", 0.006, 0.7547, 0.3441], ["In", 0.2643, 0.5139, 0.3456], ["Al", 0.5068, 0.2591, 0.3442], ["In", 0.7603, 0.0074, 0.3449], ["Al", 0.4996, 0.7571, 0.3439], ["In", 0.7513, 0.5029, 0.3439], ["As", 0.1142, 0.125, 0.3007], ["As", 0.3858, 0.375, 0.3007], ["As", 0.1142, 0.625, 0.3007], ["As", 0.3858, 0.875, 0.3007], ["As", 0.6142, 0.125, 0.3007], ["As", 0.8858, 0.375, 0.3007], ["As", 0.6142, 0.625, 0.3007], ["As", 0.8858, 0.875, 0.3007], ["Al", 0.0, 0.0, 0.2578], ["In", 0.25, 0.25, 0.2578], ["Al", 0.0, 0.5, 0.2578], ["In", 0.25, 0.75, 0.2578], ["Al", 0.5, 0.0, 0.2578], ["In", 0.75, 0.25, 0.2578], ["Al", 0.5, 0.5, 0.2578], ["In", 0.75, 0.75, 0.2578], ["As", 0.1142, 0.375, 0.2148], ["As", 0.3858, 0.125, 0.2148], ["As", 0.1142, 0.875, 0.2148], ["As", 0.3858, 0.625, 0.2148], ["As", 0.6142, 0.375, 0.2148], ["As", 0.8858, 0.125, 0.2148], ["As", 0.6142, 0.875, 0.2148], ["As", 0.8858, 0.625, 0.2148], ["Al", 0.0, 0.25, 0.1719], ["In", 0.25, 0.0, 0.1719], ["Al", 0.0, 0.75, 0.1719], ["In", 0.25, 0.5, 0.1719], ["Al", 0.5, 0.25, 0.1719], ["In", 0.75, 0.0, 0.1719], ["Al", 0.5, 0.75, 0.1719], ["In", 0.75, 0.5, 0.1719], ["As", 0.1142, 0.125, 0.1289], ["As", 0.3858, 0.375, 0.1289], ["As", 0.1142, 0.625, 0.1289], ["As", 0.3858, 0.875, 0.1289], ["As", 0.6142, 0.125, 0.1289], ["As", 0.8858, 0.375, 0.1289], ["As", 0.6142, 0.625, 0.1289], ["As", 0.8858, 0.875, 0.1289], ["Al", 0.9852, 0.008, 0.0835], ["In", 0.2487, 0.25, 0.0869], ["Al", 0.0126, 0.4866, 0.0875], ["In", 0.2403, 0.7555, 0.0872], ["Al", 0.4976, 0.0027, 0.0853], ["In", 0.7551, 0.2485, 0.085], ["Al", 0.5023, 0.4997, 0.0876], ["In", 0.74, 0.7618, 0.0851], ["As", 0.1233, 0.3717, 0.0395], ["As", 0.3798, 0.1258, 0.0438], ["As", 0.0762, 0.8555, 0.0445], ["As", 0.3926, 0.6436, 0.0475], ["As", 0.5905, 0.3511, 0.0478], ["As", 0.8872, 0.1406, 0.0314], ["As", 0.6139, 0.8937, 0.0365], ["As", 0.874, 0.6019, 0.0533], ["Al", 0.028, 0.259, 0.9811], ["In", 0.2349, 0.9784, 0.0183], ["Al", 0.9603, 0.7083, 0.0032], ["In", 0.2992, 0.4839, 0.0099], ["Al", 0.4635, 0.2517, 0.9854], ["In", 0.6925, 0.0802, 0.996], ["Al", 0.5171, 0.7373, 0.9991], ["In", 0.7289, 0.4819, 0.0142], ["Al", 0.9548, 0.3527, 0.6954], ["N", 0.765, 0.5915, 0.6812], ["N", 0.3073, 0.7958, 0.7081], ["Al", 0.6018, 0.107, 0.6167], ["O", 0.1403, 0.5437, 0.8452], ["N", 0.1154, 0.8319, 0.7631], ["N", 0.6204, 0.5105, 0.5514], ["Al", 0.1062, 0.6982, 0.7921], ["N", 0.6581, 0.2426, 0.549], ["N", 0.3307, 0.971, 0.7612], ["O", 0.05, 0.5441, 0.4741], ["N", 0.2562, 0.2579, 0.4892], ["N", 0.0446, 0.3377, 0.5376], ["Al", 0.6084, 0.2495, 0.4977], ["Si", 0.0586, 0.0912, 0.732], ["Al", 0.7679, 0.5018, 0.568], ["N", 0.3602, 0.2177, 0.9432], ["Al", 0.0033, 0.1885, 0.5355], ["O", 0.277, 0.5273, 0.728], ["O", 0.8889, 0.0407, 0.6578], ["O", 0.8172, 0.2043, 0.6049], ["N", 0.383, 0.6105, 0.6696], ["Al", 0.2849, 0.5802, 0.6258], ["N", 0.5216, 0.7814, 0.8661], ["O", 0.074, 0.5654, 0.7646], ["O", 0.4639, 0.649, 0.5296], ["O", 0.2945, 0.1978, 0.7261], ["O", 0.8829, 0.4386, 0.7322], ["N", 0.6952, 0.7615, 0.5491], ["Si", 0.4221, 0.7522, 0.6782], ["O", 0.5104, 0.1803, 0.7122], ["Al", 0.321, 0.3327, 0.6079], ["Si", 0.9094, 0.3431, 0.8364], ["N", 0.9216, 0.9741, 0.4698], ["Si", 0.3827, 0.9864, 0.6291], ["N", 0.2947, 0.9473, 0.5908], ["N", 0.3557, 0.0533, 0.6712], ["Al", 0.8121, 0.9638, 0.7505], ["O", 0.0542, 0.6488, 0.9655], ["Al", 0.4008, 0.8079, 0.5863], ["Al", 0.3892, 0.9119, 0.941], ["Si", 0.5286, 0.1598, 0.8291], ["N", 0.8067, 0.3005, 0.6789], ["Si", 0.6461, 0.8994, 0.5468], ["Al", 0.7767, 0.9719, 0.6314], ["O", 0.9983, 0.8014, 0.9062], ["N", 0.7362, 0.488, 0.9478], ["Al", 0.2457, 0.1139, 0.9443], ["Al", 0.5119, 0.6916, 0.9098], ["Al", 0.1075, 0.661, 0.5067], ["N", 0.819, 0.3352, 0.8759], ["Al", 0.6025, 0.8614, 0.656], ["N", 0.4359, 0.4067, 0.9752], ["Al", 0.9238, 0.542, 0.7664], ["Al", 0.0671, 0.2397, 0.8011], ["Al", 0.847, 0.1526, 0.693], ["N", 0.4633, 0.2981, 0.5186], ["N", 0.561, 0.7447, 0.6932], ["Al", 0.6925, 0.7911, 0.8745], ["Al", 0.9315, 0.6512, 0.5503], ["N", 0.0609, 0.9563, 0.8446], ["Si", 0.3791, 0.1865, 0.6895], ["Al", 0.0629, 0.9634, 0.7923], ["N", 0.4225, 0.2149, 0.7948], ["Al", 0.0746, 0.5047, 0.9434], ["O", 0.1445, 0.0871, 0.4461], ["Al", 0.6112, 0.6038, 0.6683], ["Al", 0.8325, 0.765, 0.8033], ["Si", 0.5579, 0.7202, 0.8215], ["O", 0.9668, 0.4505, 0.6516], ["N", 0.8509, 0.7123, 0.9627], ["Al", 0.2919, 0.1212, 0.7704], ["N", 0.2001, 0.3475, 0.7875], ["Al", 0.7251, 0.7182, 0.5991], ["Al", 0.6193, 0.0713, 0.7081], ["N", 0.4868, 0.5388, 0.9075], ["O", 0.6444, 0.3864, 0.4769], ["N", 0.4102, 0.5058, 0.4688], ["N", 0.8943, 0.49, 0.8195], ["O", 0.0704, 0.5759, 0.5502], ["Al", 0.2783, 0.9605, 0.7066], ["N", 0.6737, 0.1452, 0.4611], ["O", 0.7543, 0.8443, 0.7218], ["Al", 0.5561, 0.486, 0.7854], ["O", 0.0976, 0.1068, 0.6149], ["Al", 0.4794, 0.944, 0.7793], ["Al", 0.74, 0.5359, 0.8174], ["Al", 0.32, 0.3713, 0.9345], ["N", 0.3846, 0.3114, 0.6631], ["Si", 0.7629, 0.1528, 0.563], ["N", 0.0009, 0.191, 0.7013], ["N", 0.748, 0.819, 0.6394], ["O", 0.6839, 0.9562, 0.5057], ["O", 0.5933, 0.6424, 0.6172], ["Al", 0.4119, 0.4734, 0.7047], ["Al", 0.7289, 0.4457, 0.7181], ["Al", 0.5534, 0.4927, 0.9533], ["N", 0.7548, 0.1043, 0.7332], ["N", 0.5647, 0.4554, 0.6832], ["N", 0.2894, 0.2136, 0.5736], ["N", 0.0025, 0.7721, 0.5235], ["Al", 0.1518, 0.4456, 0.5576], ["N", 0.4445, 0.4071, 0.7562], ["O", 0.6701, 0.7052, 0.9167], ["O", 0.6711, 0.3189, 0.7507], ["Al", 0.5364, 0.9405, 0.8716], ["N", 0.7113, 0.6899, 0.8316], ["N", 0.5304, 0.7965, 0.7818], ["Al", 0.5563, 0.3619, 0.5588], ["Al", 0.041, 0.0795, 0.6587], ["N", 0.4631, 0.4193, 0.6016], ["N", 0.2629, 0.9676, 0.9602], ["N", 0.3508, 0.4332, 0.8347], ["Si", 0.3502, 0.593, 0.5047], ["N", 0.6606, 0.6071, 0.4686], ["Al", 0.4946, 0.1516, 0.9186], ["N", 0.5045, 0.8844, 0.556], ["Si", 0.3501, 0.3503, 0.793], ["N", 0.3522, 0.0694, 0.5125], ["Al", 0.1612, 0.4502, 0.7474], ["Al", 0.708, 0.0093, 0.8295], ["Al", 0.9945, 0.5748, 0.8514], ["Al", 0.0024, 0.9243, 0.5127], ["Al", 0.3334, 0.5889, 0.8192], ["N", 0.1309, 0.112, 0.7769], ["N", 0.8464, 0.6206, 0.5956], ["Al", 0.1115, 0.4711, 0.6547], ["O", 0.2183, 0.3527, 0.8953], ["N", 0.208, 0.444, 0.6127], ["Si", 0.0198, 0.836, 0.8604], ["N", 0.7866, 0.9127, 0.7988], ["Al", 0.5278, 0.2739, 0.752], ["O", 0.6842, 0.5329, 0.7641], ["N", 0.5386, 0.228, 0.8735], ["N", 0.2607, 0.7038, 0.7998], ["N", 0.1073, 0.178, 0.945], ["Al", 0.6174, 0.6482, 0.5205], ["Al", 0.1896, 0.4028, 0.8463], ["N", 0.2839, 0.4883, 0.532], ["N", 0.1252, 0.9968, 0.6979], ["Al", 0.7622, 0.4849, 0.4823], ["N", 0.96, 0.5635, 0.9043], ["N", 0.8605, 0.1321, 0.5283], ["Al", 0.7924, 0.047, 0.4881], ["N", 0.9846, 0.7233, 0.8315], ["N", 0.9086, 0.2569, 0.7952], ["N", 0.9628, 0.9916, 0.7487], ["Si", 0.3507, 0.208, 0.5275], ["Al", 0.2743, 0.8199, 0.7655], ["Al", 0.6133, 0.815, 0.738], ["Al", 0.3447, 0.3895, 0.496], ["N", 0.5231, 0.0158, 0.8239], ["N", 0.852, 0.5237, 0.5242], ["O", 0.3631, 0.663, 0.5928], ["N", 0.8788, 0.4033, 0.4565], ["N", 0.2529, 0.6946, 0.4898], ["Al", 0.8197, 0.7478, 0.6863], ["O", 0.7675, 0.4226, 0.6133], ["O", 0.5606, 0.9614, 0.7355], ["Si", 0.5182, 0.362, 0.6458], ["Al", 0.8572, 0.4266, 0.9179], ["N", 0.6403, 0.0169, 0.6592], ["Si", 0.9576, 0.6881, 0.9297], ["O", 0.1617, 0.6142, 0.6593], ["Al", 0.4963, 0.571, 0.5811], ["O", 0.1037, 0.405, 0.7026], ["O", 0.4529, 0.7759, 0.9516], ["N", 0.4882, 0.5945, 0.8182], ["N", 0.7075, 0.0196, 0.5824], ["O", 0.9623, 0.7824, 0.6895], ["N", 0.6268, 0.4275, 0.8319], ["Al", 0.9705, 0.4362, 0.5048], ["N", 0.9879, 0.3725, 0.9448], ["O", 0.2189, 0.4786, 0.954], ["Si", 0.7525, 0.2961, 0.6335], ["Al", 0.6776, 0.2935, 0.8564], ["Al", 0.4969, 0.4773, 0.8586], ["Si", 0.7278, 0.6375, 0.9538], ["N", 0.6958, 0.942, 0.8771], ["N", 0.6131, 0.6227, 0.9852], ["Al", 0.2493, 0.6494, 0.699], ["Al", 0.4098, 0.0024, 0.5543], ["N", 0.6786, 0.1732, 0.8167], ["O", 0.4655, 0.0708, 0.6019], ["N", 0.0998, 0.0566, 0.5314], ["Al", 0.0819, 0.283, 0.9061], ["N", 0.584, 0.175, 0.9642], ["N", 0.6122, 0.2575, 0.6336], ["Al", 0.2054, 0.0998, 0.4929], ["Al", 0.1932, 0.0771, 0.5781], ["N", 0.4445, 0.8512, 0.6396], ["N", 0.0506, 0.31, 0.852], ["Al", 0.7681, 0.2159, 0.7737], ["Al", 0.0344, 0.8728, 0.7193], ["O", 0.8686, 0.6774, 0.7645], ["Al", 0.8485, 0.534, 0.64], ["N", 0.4565, 0.0042, 0.9093]]}, "structure_after_r2scan": {"lattice_angstrom": [[11.771, 0.0, 0.0], [0.0, 11.771, 0.0], [0.0, 0.0, 34.247]], "sites_fractional": [["Al", 0.013, 0.0095, 0.4297], ["In", 0.2367, 0.2363, 0.4252], ["Al", 0.984, 0.4869, 0.4292], ["In", 0.2633, 0.7311, 0.4302], ["Al", 0.5717, 0.0581, 0.4287], ["In", 0.7763, 0.2697, 0.4246], ["Al", 0.5498, 0.4889, 0.4486], ["In", 0.7326, 0.7285, 0.4311], ["As", 0.1188, 0.3814, 0.3855], ["As", 0.4044, 0.1307, 0.3895], ["As", 0.12, 0.8635, 0.39], ["As", 0.4134, 0.6273, 0.3886], ["As", 0.6167, 0.3804, 0.3863], ["As", 0.9026, 0.1307, 0.3843], ["As", 0.6197, 0.8829, 0.3918], ["As", 0.8903, 0.633, 0.3878], ["Al", 0.0075, 0.2565, 0.3419], ["In", 0.255, 0.997, 0.3473], ["Al", 0.0047, 0.7528, 0.3437], ["In", 0.2645, 0.5136, 0.3457], ["Al", 0.506, 0.2573, 0.3434], ["In", 0.7578, 0.0051, 0.3449], ["Al", 0.4997, 0.756, 0.3435], ["In", 0.7525, 0.5043, 0.3443], ["As", 0.1142, 0.125, 0.3007], ["As", 0.3858, 0.375, 0.3007], ["As", 0.1142, 0.625, 0.3007], ["As", 0.3858, 0.875, 0.3007], ["As", 0.6142, 0.125, 0.3007], ["As", 0.8858, 0.375, 0.3007], ["As", 0.6142, 0.625, 0.3007], ["As", 0.8858, 0.875, 0.3007], ["Al", 0.0, 0.0, 0.2578], ["In", 0.25, 0.25, 0.2578], ["Al", 0.0, 0.5, 0.2578], ["In", 0.25, 0.75, 0.2578], ["Al", 0.5, 0.0, 0.2578], ["In", 0.75, 0.25, 0.2578], ["Al", 0.5, 0.5, 0.2578], ["In", 0.75, 0.75, 0.2578], ["As", 0.1142, 0.375, 0.2148], ["As", 0.3858, 0.125, 0.2148], ["As", 0.1142, 0.875, 0.2148], ["As", 0.3858, 0.625, 0.2148], ["As", 0.6142, 0.375, 0.2148], ["As", 0.8858, 0.125, 0.2148], ["As", 0.6142, 0.875, 0.2148], ["As", 0.8858, 0.625, 0.2148], ["Al", 0.0, 0.25, 0.1719], ["In", 0.25, 0.0, 0.1719], ["Al", 0.0, 0.75, 0.1719], ["In", 0.25, 0.5, 0.1719], ["Al", 0.5, 0.25, 0.1719], ["In", 0.75, 0.0, 0.1719], ["Al", 0.5, 0.75, 0.1719], ["In", 0.75, 0.5, 0.1719], ["As", 0.1142, 0.125, 0.1289], ["As", 0.3858, 0.375, 0.1289], ["As", 0.1142, 0.625, 0.1289], ["As", 0.3858, 0.875, 0.1289], ["As", 0.6142, 0.125, 0.1289], ["As", 0.8858, 0.375, 0.1289], ["As", 0.6142, 0.625, 0.1289], ["As", 0.8858, 0.875, 0.1289], ["Al", 0.9868, 0.005, 0.0827], ["In", 0.2473, 0.2508, 0.0864], ["Al", 0.0104, 0.4878, 0.0865], ["In", 0.2402, 0.7543, 0.0867], ["Al", 0.4981, 0.001, 0.0846], ["In", 0.7541, 0.2486, 0.0847], ["Al", 0.5015, 0.4993, 0.0869], ["In", 0.7399, 0.7611, 0.0847], ["As", 0.1178, 0.3687, 0.038], ["As", 0.3778, 0.1242, 0.0431], ["As", 0.0705, 0.8469, 0.0431], ["As", 0.3892, 0.6392, 0.0458], ["As", 0.5867, 0.3464, 0.0471], ["As", 0.8853, 0.1377, 0.0309], ["As", 0.6114, 0.8882, 0.0351], ["As", 0.8689, 0.5988, 0.0511], ["Al", 0.022, 0.2489, 0.9796], ["In", 0.231, 0.973, 0.0185], ["Al", 0.9547, 0.7013, 0.9999], ["In", 0.2951, 0.4781, 0.0077], ["Al", 0.4581, 0.2427, 0.9836], ["In", 0.6898, 0.077, 0.9941], ["Al", 0.5141, 0.7301, 0.9975], ["In", 0.7238, 0.4764, 0.0121], ["Al", 0.9464, 0.3444, 0.6929], ["N", 0.7582, 0.583, 0.6789], ["N", 0.2994, 0.7866, 0.7048], ["Al", 0.597, 0.0979, 0.6147], ["O", 0.1437, 0.5326, 0.8436], ["N", 0.1077, 0.8245, 0.759], ["N", 0.6159, 0.502, 0.5492], ["Al", 0.0953, 0.6918, 0.7871], ["N", 0.6571, 0.2368, 0.5461], ["N", 0.3224, 0.9608, 0.7584], ["O", 0.0481, 0.537, 0.4728], ["N", 0.254, 0.2499, 0.4869], ["N", 0.0413, 0.3284, 0.5352], ["Al", 0.6061, 0.2433, 0.4952], ["Si", 0.0511, 0.0827, 0.7291], ["Al", 0.7635, 0.4927, 0.5658], ["N", 0.3547, 0.207, 0.9417], ["Al", 0.0002, 0.1795, 0.5338], ["O", 0.2693, 0.5149, 0.7247], ["O", 0.8824, 0.0325, 0.6549], ["O", 0.8117, 0.1957, 0.6024], ["N", 0.3761, 0.6011, 0.6674], ["Al", 0.2786, 0.5703, 0.6236], ["N", 0.5116, 0.7718, 0.8642], ["O", 0.0643, 0.5548, 0.7621], ["O", 0.4599, 0.6401, 0.5278], ["O", 0.2863, 0.187, 0.7234], ["O", 0.8729, 0.4291, 0.73], ["N", 0.6907, 0.7539, 0.5469], ["Si", 0.4151, 0.7424, 0.6757], ["O", 0.5034, 0.1709, 0.7105], ["Al", 0.3165, 0.3223, 0.6059], ["Si", 0.9008, 0.3331, 0.8341], ["N", 0.9171, 0.9629, 0.4673], ["Si", 0.3781, 0.977, 0.6267], ["N", 0.2911, 0.9387, 0.588], ["N", 0.3501, 0.0436, 0.6687], ["Al", 0.805, 0.9539, 0.7479], ["O", 0.0488, 0.6383, 0.9628], ["Al", 0.3956, 0.7985, 0.5839], ["Al", 0.3839, 0.9036, 0.9401], ["Si", 0.5192, 0.1486, 0.8269], ["N", 0.8002, 0.291, 0.6763], ["Si", 0.6403, 0.8909, 0.5445], ["Al", 0.7701, 0.9629, 0.6292], ["O", 0.9962, 0.7871, 0.9028], ["N", 0.7295, 0.4794, 0.945], ["Al", 0.2404, 0.1029, 0.9432], ["Al", 0.5039, 0.6825, 0.908], ["Al", 0.1053, 0.6523, 0.5056], ["N", 0.8094, 0.3246, 0.8732], ["Al", 0.5965, 0.8522, 0.6544], ["N", 0.4283, 0.3975, 0.973], ["Al", 0.9144, 0.5316, 0.7641], ["Al", 0.0588, 0.2303, 0.7985], ["Al", 0.8401, 0.1436, 0.6906], ["N", 0.4607, 0.2898, 0.516], ["N", 0.554, 0.7351, 0.691], ["Al", 0.6812, 0.7807, 0.8716], ["Al", 0.9288, 0.6417, 0.5489], ["N", 0.0532, 0.9452, 0.8413], ["Si", 0.3731, 0.1762, 0.6874], ["Al", 0.0547, 0.9534, 0.7889], ["N", 0.4126, 0.2034, 0.7923], ["Al", 0.0677, 0.4924, 0.9418], ["O", 0.1405, 0.081, 0.444], ["Al", 0.6053, 0.5951, 0.666], ["Al", 0.8204, 0.7538, 0.8006], ["Si", 0.5425, 0.7089, 0.8195], ["O", 0.9601, 0.4416, 0.6491], ["N", 0.846, 0.7014, 0.9591], ["Al", 0.2837, 0.1108, 0.7677], ["N", 0.1916, 0.3376, 0.7853], ["Al", 0.7194, 0.7092, 0.5969], ["Al", 0.612, 0.0613, 0.7061], ["N", 0.48, 0.5302, 0.9055], ["O", 0.6422, 0.38, 0.474], ["N", 0.4071, 0.4982, 0.4668], ["N", 0.887, 0.4801, 0.8172], ["O", 0.0667, 0.566, 0.5487], ["Al", 0.2703, 0.9517, 0.704], ["N", 0.6723, 0.1385, 0.4587], ["O", 0.7457, 0.835, 0.7191], ["Al", 0.5427, 0.48, 0.784], ["O", 0.0905, 0.0984, 0.6116], ["Al", 0.4698, 0.9332, 0.777], ["Al", 0.7302, 0.5253, 0.8155], ["Al", 0.3116, 0.3585, 0.9333], ["N", 0.3794, 0.2997, 0.6604], ["Si", 0.7586, 0.1441, 0.5605], ["N", 0.994, 0.1826, 0.6983], ["N", 0.7409, 0.8103, 0.637], ["O", 0.6791, 0.9482, 0.5034], ["O", 0.5873, 0.6333, 0.6151], ["Al", 0.4054, 0.4636, 0.7027], ["Al", 0.7185, 0.436, 0.7165], ["Al", 0.5462, 0.4831, 0.9513], ["N", 0.748, 0.0946, 0.7307], ["N", 0.558, 0.4467, 0.681], ["N", 0.2868, 0.204, 0.5709], ["N", 0.9999, 0.7633, 0.522], ["Al", 0.148, 0.4358, 0.5556], ["N", 0.436, 0.3966, 0.7544], ["O", 0.6629, 0.6955, 0.9139], ["O", 0.6646, 0.3087, 0.7478], ["Al", 0.5273, 0.9309, 0.8697], ["N", 0.6991, 0.6793, 0.8287], ["N", 0.5196, 0.7853, 0.7793], ["Al", 0.5532, 0.3533, 0.5568], ["Al", 0.034, 0.0725, 0.6557], ["N", 0.4587, 0.4095, 0.5994], ["N", 0.2578, 0.9576, 0.9602], ["N", 0.343, 0.4178, 0.8333], ["Si", 0.3467, 0.5841, 0.503], ["N", 0.6584, 0.601, 0.4668], ["Al", 0.4883, 0.1416, 0.9167], ["N", 0.4988, 0.8748, 0.553], ["Si", 0.3416, 0.3393, 0.7911], ["N", 0.3494, 0.0607, 0.5098], ["Al", 0.1532, 0.4403, 0.7451], ["Al", 0.6971, 0.998, 0.8267], ["Al", 0.9934, 0.563, 0.8485], ["Al", 0.9977, 0.9152, 0.5109], ["Al", 0.3088, 0.5758, 0.8202], ["N", 0.1226, 0.1025, 0.7742], ["N", 0.8411, 0.6118, 0.5936], ["Al", 0.1051, 0.4607, 0.6524], ["O", 0.211, 0.3372, 0.8938], ["N", 0.2029, 0.4333, 0.6105], ["Si", 0.0137, 0.8241, 0.8571], ["N", 0.7769, 0.9018, 0.7958], ["Al", 0.5217, 0.2639, 0.7509], ["O", 0.6713, 0.5234, 0.762], ["N", 0.5303, 0.2167, 0.8711], ["N", 0.2492, 0.6916, 0.7957], ["N", 0.1021, 0.1675, 0.944], ["Al", 0.6134, 0.6396, 0.5188], ["Al", 0.1841, 0.3869, 0.845], ["N", 0.2796, 0.4793, 0.5296], ["N", 0.1179, 0.9898, 0.6945], ["Al", 0.7596, 0.4787, 0.4803], ["N", 0.9567, 0.5505, 0.9014], ["N", 0.8583, 0.1207, 0.5265], ["Al", 0.7891, 0.0381, 0.4861], ["N", 0.9791, 0.7115, 0.8282], ["N", 0.9004, 0.2476, 0.7929], ["N", 0.9552, 0.9828, 0.7455], ["Si", 0.3482, 0.1995, 0.525], ["Al", 0.2666, 0.809, 0.7625], ["Al", 0.6053, 0.8056, 0.7362], ["Al", 0.3424, 0.3816, 0.4938], ["N", 0.5145, 0.0047, 0.8216], ["N", 0.8488, 0.5156, 0.5223], ["O", 0.357, 0.6538, 0.5907], ["N", 0.8767, 0.3986, 0.4542], ["N", 0.2502, 0.687, 0.4884], ["Al", 0.8122, 0.7389, 0.6837], ["O", 0.7614, 0.4137, 0.611], ["O", 0.5527, 0.9515, 0.7334], ["Si", 0.5127, 0.3523, 0.6437], ["Al", 0.8496, 0.4145, 0.9156], ["N", 0.634, 0.0075, 0.657], ["Si", 0.953, 0.6751, 0.9267], ["O", 0.1555, 0.6039, 0.6568], ["Al", 0.4918, 0.562, 0.5792], ["O", 0.0951, 0.3948, 0.7004], ["O", 0.4493, 0.7679, 0.9502], ["N", 0.4695, 0.5847, 0.8171], ["N", 0.7015, 0.0117, 0.58], ["O", 0.9542, 0.7747, 0.6861], ["N", 0.6161, 0.4186, 0.8295], ["Al", 0.9675, 0.4285, 0.5033], ["N", 0.9801, 0.3605, 0.9428], ["O", 0.2119, 0.4677, 0.9518], ["Si", 0.747, 0.2871, 0.631], ["Al", 0.6674, 0.2841, 0.8536], ["Al", 0.4867, 0.4685, 0.8568], ["Si", 0.7216, 0.6283, 0.9508], ["N", 0.6862, 0.9311, 0.8742], ["N", 0.6081, 0.6147, 0.9828], ["Al", 0.2429, 0.639, 0.6966], ["Al", 0.4055, 0.9935, 0.5519], ["N", 0.6679, 0.1636, 0.8134], ["O", 0.4615, 0.0614, 0.5995], ["N", 0.0966, 0.0475, 0.5288], ["Al", 0.0739, 0.2707, 0.9045], ["N", 0.5796, 0.1689, 0.9617], ["N", 0.6069, 0.2485, 0.631], ["Al", 0.2025, 0.0916, 0.4908], ["Al", 0.1891, 0.0676, 0.5758], ["N", 0.4394, 0.8416, 0.6371], ["N", 0.0424, 0.3, 0.8499], ["Al", 0.76, 0.2062, 0.7713], ["Al", 0.0271, 0.8659, 0.7154], ["O", 0.8593, 0.6668, 0.7621], ["Al", 0.8419, 0.525, 0.6379], ["N", 0.4464, 0.9955, 0.907]]}, "definitions": "The barrier for holes is the channel's valence edge less the insulator's, and that for electrons is the insulator's conduction edge less the channel's. By our own rule, the glass's valence edge passes over one filled level for every 20 anions, which in oxides usually puts it 0.2 to 0.7 eV under the highest, and with nitrogen can put it further. Its conduction edge passes over up to as many empty levels that are spread over fewer than ten atoms.", "run_times": ["r²SCAN and HSE06 on the channel's crystal in our DFT code (8 atoms): 322 s on 16 vCPUs (Intel Xeon).", "melt, quench and vibrations of the glass with PET-MAD, 6 runs (131 atoms): 1,709 to 1,812 s each on 4 vCPUs (Intel Xeon).", "r²SCAN relaxation of the glass in our DFT code, 6 runs (131 atoms): 104 to 210 s each on 16 vCPUs (AMD EPYC, Intel Xeon).", "levels of the glass in our DFT code, once with HSE06 and twice with dielectric-dependent PBE0, 6 runs (131 atoms): 132 to 283 s each on 16 vCPUs (AMD EPYC).", "melt and quench of the insulator on the channel with PET-MAD, 10 runs (285 atoms): 717 to 1,866 s each on 16 vCPUs (AMD EPYC, Intel Xeon).", "r²SCAN relaxation of the stack in our DFT code, 10 runs (285 atoms): 189 to 485 s each on 16 vCPUs (AMD EPYC, Intel Xeon)."]}